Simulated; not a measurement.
{"guest": "Nb", "face": "Ta(110)", "about": "Nb in place of Ta, from the face inwards. That bears on whether it gathers at the face of a growing film of Ta, or is buried in it.", "method": "Plane-wave PAW DFT in VASP 6.6.1, with its usual datasets at 450 eV. rev-vdW-DF2 made the structures, from the proposals of the learned potential PET-MAD. RPBE, BEEF-vdW and r²SCAN+rVV10 are single points on those, with all lengths scaled to each one's own lattice. The face is an ideal one, in a small cell with no other defect, and energies are electronic unless they say otherwise. The slab is Ta48, 11.6 Å thick with its lowest 16 atoms held, in a cell of 0.62 nm² by 25.2 Å. Its k-mesh is 3×3 for structures and 4×4 shifted for energies, which are extrapolated from a Gaussian smearing of 0.2 eV, and have a dipole correction. The slab's runs have no spin, and each state was tested for a magnet from one start in rev-vdW-DF2. Against rev-vdW-DF2's, lengths are +1.2% in RPBE, +0.7% in BEEF-vdW, +0.1% in r²SCAN+rVV10. The guest is counted from solid Nb, and the atom that it replaces from solid Ta.", "search": "One Ta atom was replaced in each of 3 of its planes. At each site, PET-MAD relaxed 32 starts up to 1.5 Å off the site, and DFT the lowest one or two that stayed within 2.4 Å of it and left the other atoms on theirs. Any structure in which whole planes of the film had slid was set aside, even if lower, since these values are for the unfaulted film. The guest may be lower between the atoms, on top of the face, or where a neighbour has filled the site, none of which is sought here, and nor is any barrier.", "known_errors": ["Our check against measurements, mostly quoted ones, had only lone atoms in pure metals, with no halogen and only two on a lattice site. It added the interstitials' zero-point energies. For the deepest H's energy against the enthalpy of solution in the bulk, in 14 cases (H), rev-vdW-DF2 was off by a mean 0.11 eV (24% of their mean size), and by 21% in the changes between them, which met our mark. The first figure is 42% in RPBE, 52% in BEEF-vdW and 23% in r²SCAN+rVV10. For the face's state against the deepest, beside the enthalpy of segregation, in 15 cases (C, S, Si and H), rev-vdW-DF2 was off by a mean 0.29 eV (23% of their mean size), and by 56% in the changes between them, which missed our mark. The first figure is 25% in RPBE, 25% in BEEF-vdW and 30% in r²SCAN+rVV10. Those on a lattice site were off by 0.70 eV (50%) and 0.75 eV (79%), against measurements that we had marked beforehand as weak.", "In random samples, the differences between a case's states and tops moved by a mean 0.01 eV (1% of their mean size) and at most 0.10 eV, in 174 cases, with two more k-points each way in rev-vdW-DF2. Lone atoms' formation energies then moved by a mean 0.01 eV (1% of their mean size) and at most 0.14 eV, in 171 cases. The Bader charges' grid wasn't tested.", "Our DFT code, a second code with its own datasets, differed on the energies between states and tops by a mean 0.02 eV (1% of their mean size) and at most 0.14 eV, in 122 cases, and in r²SCAN+rVV10 by a mean 0.02 eV (1% of their mean size) and at most 0.15 eV, in 122 cases. It didn't repeat the formation energies.", "On lattice sites, a larger slab moved those differences in rev-vdW-DF2 by a mean 0.11 eV (13% of their mean size) and at most 0.53 eV, in 18 cases, and the formation energies by a mean 0.09 eV (5% of their mean size) and at most 0.59 eV, in 20 cases.", "Between the atoms, a larger slab moved those differences in rev-vdW-DF2 by a mean 0.08 eV (4% of their mean size) and at most 0.37 eV, in 9 cases, and the formation energies by a mean 0.05 eV (4% of their mean size) and at most 0.20 eV, in 9 cases.", "With three times the starts, on the same potential, 1 of 119 states and 1 of 15 tops were new or over 0.05 eV lower."], "sites": [{"site_under_the_outermost_atoms_Å": 0.0, "the_guest_lies": "in the site", "formation_energy_eV": {"rev-vdW-DF2": -0.19, "RPBE": -0.2, "BEEF-vdW": -0.22, "r²SCAN+rVV10": -0.22, "range": "0.03 eV, 14% of their mean size", "signs": "agree"}, "energy_over_that_at_4.6_Å_eV": {"rev-vdW-DF2": -0.18, "RPBE": -0.19, "BEEF-vdW": -0.21, "r²SCAN+rVV10": -0.22, "range": "0.04 eV, 20% of their mean size", "signs": "agree"}, "in_rev-vdW-DF2": {"move_off_the_site_Å": 0.03, "height_over_the_clean_face's_outermost_atoms_Å": 0.03, "nearest_neighbours_Å": {"Ta": [2.8, 2.8, 2.85, 2.85, 2.85, 2.85, 3.27, 3.27, 3.32, 3.32]}, "bader_charge_e": -0.01, "largest_move_of_a_film_atom_Å": 0.03, "it_and_its_neighbours_Å": "Nb 0.00 0.00 0.03; Ta -1.34 0.95 -2.24; Ta 1.34 -0.95 -2.24; Ta 0.00 2.85 -0.01; Ta -2.68 -0.95 -0.01; Ta 0.00 -2.85 -0.01; Ta 2.68 0.95 -0.01; Ta -1.35 -1.91 -2.25; Ta 1.35 1.91 -2.25; Ta -2.71 1.92 0.00; Ta 2.71 -1.92 0.00"}}, {"site_under_the_outermost_atoms_Å": 2.2, "the_guest_lies": "in the site", "formation_energy_eV": {"rev-vdW-DF2": 0.0, "RPBE": 0.0, "BEEF-vdW": 0.01, "r²SCAN+rVV10": 0.01, "range": "0.01 eV, of values near zero", "signs": "too near zero to tell"}, "energy_over_that_at_4.6_Å_eV": {"rev-vdW-DF2": 0.02, "RPBE": 0.01, "BEEF-vdW": 0.01, "r²SCAN+rVV10": 0.01, "range": "0.01 eV, of values near zero", "signs": "too near zero to tell"}, "in_rev-vdW-DF2": {"move_off_the_site_Å": 0.01, "height_over_the_clean_face's_outermost_atoms_Å": -2.25, "nearest_neighbours_Å": {"Ta": [2.76, 2.77, 2.84, 2.84, 2.85, 2.85, 2.85, 2.85, 3.26, 3.26, 3.31, 3.31, 3.31, 3.31]}, "bader_charge_e": 0.14, "largest_move_of_a_film_atom_Å": 0.03, "it_and_its_neighbours_Å": "Nb 0.00 0.00 -2.25; Ta -1.34 0.95 -0.02; Ta 1.34 -0.95 -0.02; Ta 1.34 -0.95 -4.57; Ta -1.34 0.95 -4.57; Ta 2.69 0.95 -2.24; Ta 0.00 2.85 -2.24; Ta 0.00 -2.85 -2.25; Ta -2.69 -0.95 -2.25; Ta 1.36 1.92 0.01; Ta -1.36 -1.92 0.01; Ta -1.36 -1.92 -4.59; Ta 1.36 1.92 -4.59; Ta -2.71 1.91 -2.25; Ta 2.71 -1.91 -2.25"}}, {"site_under_the_outermost_atoms_Å": 4.6, "the_guest_lies": "in the site", "formation_energy_eV": {"rev-vdW-DF2": -0.01, "RPBE": -0.01, "BEEF-vdW": -0.01, "r²SCAN+rVV10": 0.0, "range": "0.01 eV, of values near zero", "signs": "too near zero to tell"}, "in_rev-vdW-DF2": {"move_off_the_site_Å": 0.01, "height_over_the_clean_face's_outermost_atoms_Å": -4.58, "nearest_neighbours_Å": {"Ta": [2.85, 2.85, 2.85, 2.85, 2.85, 2.85, 2.86, 2.86, 3.31, 3.31, 3.32, 3.32, 3.32, 3.32]}, "bader_charge_e": 0.08, "largest_move_of_a_film_atom_Å": 0.02, "it_and_its_neighbours_Å": "Nb 0.00 0.00 -4.58; Ta -2.68 -0.95 -4.58; Ta 0.00 -2.85 -4.58; Ta 0.00 2.85 -4.58; Ta 2.69 0.95 -4.58; Ta -1.35 0.95 -2.25; Ta 1.35 -0.95 -2.25; Ta -1.34 0.95 -6.92; Ta 1.35 -0.95 -6.92; Ta 1.35 1.91 -2.24; Ta -1.35 -1.91 -2.24; Ta -1.35 -1.91 -6.93; Ta -2.71 1.92 -4.58; Ta 2.71 -1.92 -4.58; Ta 1.35 1.91 -6.93"}}], "run_times": ["rev-vdW-DF2 single points on a crystal at several volumes in VASP, 2 runs (1 atoms): 382 to 398 s each on 16 vCPUs (AMD EPYC).", "RPBE single points on a crystal at several volumes in VASP, 2 runs (1 atoms): 25 s each on 16 vCPUs (AMD EPYC, Intel Xeon).", "BEEF-vdW single points on a crystal at several volumes in VASP, 2 runs (1 atoms): 380 to 386 s each on 16 vCPUs (AMD EPYC).", "r²SCAN+rVV10 single points on a crystal at several volumes in VASP, 2 runs (1 atoms): 96 to 97 s each on 16 vCPUs (AMD EPYC).", "a search with the learned potential PET-MAD, 4 runs (48 atoms): 22 to 33 s each on 16 vCPUs (AMD EPYC, Intel Xeon).", "rev-vdW-DF2 relaxation of a slab in VASP, with the learned potential PET-MAD choosing the steps, 5 runs (48 atoms): 746 to 880 s each on 16 vCPUs (AMD EPYC).", "rev-vdW-DF2 single point on a slab in VASP, with Bader's charges by critic2, 4 runs (48 atoms): 451 to 746 s each on 16 vCPUs (AMD EPYC, Intel Xeon).", "RPBE, BEEF-vdW and r²SCAN+rVV10 single points on a slab in VASP, 4 runs (48 atoms): 2,018 to 3,065 s each on 16 vCPUs (AMD EPYC, Intel Xeon).", "rev-vdW-DF2 test for spin in VASP, 4 runs (48 atoms): 983 to 1,595 s each on 16 vCPUs (AMD EPYC)."]}